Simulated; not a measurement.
{"formula": "Ni2Ir", "space_group": "C2/m", "property": "orbital make-up of the electronic states", "method": {"name": "r²SCAN, with Löwdin's projections of the states", "program": "our DFT code", "known_error": "In our tests on 61 crystals, our DFT code and VASP agreed within 0.05 eV on a centre and 1 point on a share nine times in ten, but another choice of orbitals often changes a share by 10 to 60% of itself, and typically moves a centre by 0.1 eV, or by 0.3 for an early metal's d and 0.7 for a metal's p."}, "notes": ["Our DFT code projects the states on free atoms' orbitals, made orthogonal by Löwdin's method, and our own script averages over energy, so counts and shares are approximate.", "A shell's centre is the mean energy of the middle 80% of its filled states, over all its element's atoms, and its marks are the means around their 10% and 90% points. Its count includes its share of the bonds, so a formally empty shell has one too.", "Energies are from the Fermi level, and states are counted down to −12 eV. A shell may have gaps between its marks, so its centre is a mean and needn't be a level. Weight in a distant band can pull a mark far out, and the centre too.", "Densities of states are of both spins, and are converged to about 5%, except beside narrow peaks and in dips. Those at the Fermi level are averaged over about 0.1 eV, so beside a steep edge they take in its tail.", "The rest of the states lies in shells that aren't named, such as most elements' outer s, or in no orbital, as between the atoms. Most metals' empty p shells aren't projected on, so their neighbours' counts and shares take in part of that weight.", "These states are calculated without spin–orbit coupling, which would split Ir 5d.", "The remaining notes are on the crystal's structure and ground state.", "The magnetic orders were compared without spin–orbit coupling, which is strong on Ir, and can change which is lowest.", "r²SCAN can give a metal moments that are too large, or that the real one lacks, and can choose the wrong order."], "structure": {"cell": {"a": 9.381, "b": 2.622, "c": 6.075, "beta": 105.61}, "sites": [["Ni", "4i", 0.1427, 0, 0.0305], ["Ni", "4i", 0.1964, 0, 0.6393], ["Ir", "4i", 0.4748, 0, 0.7021]], "relaxed_in": "r²SCAN", "starting_structure": "a calculated one from the Alexandria database"}, "values": {"filled_shells": {"Ni 3d": {"electrons_per_atom": 8.8, "centre_eV": -2.24, "lower_mark_eV": -4.4, "upper_mark_eV": -0.6}, "Ir 5d": {"electrons_per_atom": 8.0, "centre_eV": -3.72, "lower_mark_eV": -6.1, "upper_mark_eV": -0.7}}, "states_at_the_fermi_level_per_eV_per_atom": 1.1, "mean_states_per_eV_per_atom_in_ranges_from_the_fermi_level": {"−1.5 to 0 eV": 1.6, "−0.3 to 0 eV": 1.43, "0 to 0.3 eV": 0.97, "0 to 1.5 eV": 0.79}, "shares_at_the_fermi_level_percent": {"Ni 3d": 65, "Ir 5d": 29, "the rest": 6}, "states_at_the_fermi_level_per_eV_per_atom_of_its_element": {"Ni 3d": 1.08, "Ir 5d": 0.95}}, "ground_state": {"method": "r²SCAN", "program": "our DFT code", "energy_above_hull_meV_per_atom": 63, "magnetic_order": "ferromagnetic"}, "notes_on_the_results": {"notes": ["Within 1.5 eV of the Fermi level the density of states, per eV and atom and averaged over about 0.1 eV, is highest (2.15) at the lower end of that range. Within 1.5 eV of the Fermi level it is lowest (0.32) at the upper end of that range.", "The remaining notes are on the crystal's structure and ground state.", "Another structure of this formula, one from Alexandria in space group Cmcm, lies 16 meV per atom below the crystal."]}, "run_times": {"this_property": ["Our DFT code, r²SCAN single point with density of states (6 atoms, 1,176 k-points, 7,436-point k-mesh for the density of states, spin-polarised): 1.7 min on 16 vCPUs (AMD EPYC)."]}}